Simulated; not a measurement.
{"formula": "YFe2", "space_group": "Fd-3m", "property": "an error bar on a formation energy", "method": {"name": "BEEF-vdW's ensemble, starting from the crystal as relaxed in r²SCAN", "program": "VASP 6.6.1", "settings": {"compare": "elements"}, "run_in": "BEEF-vdW", "as_run": ["Energies in BEEF-vdW, by VASP. Each spread is one standard deviation over its ensemble of functionals, with the structures and densities held.", "The crystal was relaxed again in BEEF-vdW, from its ground state's magnetic order, and its volume fell by 0.5% and its order became ferromagnetic."], "by_quantity": ["formation energy: BEEF-vdW, with its ensemble's spread"], "in_general": "The crystal, its elements and competing phases are relaxed in BEEF-vdW, which has an ensemble of variants (Wellendorff et al., 2012). All variants are GGAs with the same dispersion, so their spread misses shared errors. Of our 124 nonmagnetic compounds, 65% had a measured enthalpy within one spread. BEEF-vdW's formation enthalpies averaged 0.18 eV per atom too shallow for insulators, 0.12 for carbides, nitrides and borides, and about right for intermetallics. VASP gives the energies, their parts, forces and stresses, and ASE makes the ensemble's members from the parts. Our own scripts step the structures to their minima, take differences between phases, and work out the members' spread and shares."}, "notes": ["Energies in BEEF-vdW, by VASP. Each spread is one standard deviation over its ensemble of functionals, with the structures and densities held.", "It wasn't set against any competing phase.", "All the ensemble's functionals are GGAs, so its spread leaves out what a U or exact exchange would do to d or f electrons with moments. Our 124 test compounds had no moments."], "values": {"formation_energy_in_BEEF-vdW_in_eV_per_atom": -0.078, "spread_of_the_formation_energy_over_BEEF-vdW's_ensemble_in_eV_per_atom": 0.071}, "structure": {"origin_choice": 2, "cell": {"a": 7.36}, "sites": [["Y", "8a", 0.125, 0.125, 0.125], ["Fe", "16d", 0.5, 0.5, 0.5]], "relaxed_in": "r²SCAN", "starting_structure": "a calculated one from the Materials Project"}, "notes_on_the_results": {"notes": ["The crystal was relaxed again in BEEF-vdW, from its ground state's magnetic order, and its volume fell by 0.5% and its order became ferromagnetic.", "Formation energy: −0.078 eV per atom, with a spread of 0.071, from hcp Y (space group P6_3/mmc) and ferromagnetic bcc Fe (space group Im-3m)."], "on_the_method": {"uncertainty_of_the_calculation": {"formation energy": "0.07 eV per atom"}}}, "run_times": {"this_calculation": ["VASP, BEEF-vdW single point, 2 runs (6 atoms, spin-polarised): 45 s (4×4×4 k-mesh, light settings) and 2.1 min (8×8×8 k-mesh) on 16 vCPUs (AMD EPYC).", "The learned potential PET-OMat, finite-difference Hessian to precondition DFT's relaxation (6 atoms): 9 s on 4 vCPUs (AMD EPYC).", "VASP, BEEF-vdW relaxation (6 atoms, 6×6×6 k-mesh, spin-polarised, 3 steps): 2.8 min on 16 vCPUs (Intel Xeon).", "VASP, BEEF-vdW single point with its error ensemble, 3 runs: from 33 s (1 atom, 21×21×21 k-mesh, spin-polarised) to 97 s (6 atoms, 8×8×8 k-mesh, spin-polarised) on 16 vCPUs, summing to 2.8 min.", "Together these used 2.3 vCPU-hours."]}}